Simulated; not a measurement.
{"formula": "Mn3RuIr12", "space_group": "P4/mmm", "property": "orbital make-up of the electronic states", "method": {"name": "r²SCAN, with Löwdin's projections of the states", "program": "our DFT code", "known_error": "In our tests on 61 crystals, our DFT code and VASP agreed within 0.05 eV on a centre and 1 point on a share nine times in ten, but another choice of orbitals often changes a share by 10 to 60% of itself, and typically moves a centre by 0.1 eV, or by 0.3 for an early metal's d and 0.7 for a metal's p."}, "notes": ["Our DFT code projects the states on free atoms' orbitals, made orthogonal by Löwdin's method, and our own script averages over energy, so counts and shares are approximate.", "A shell's centre is the mean energy of the middle 80% of its filled states, over all its element's atoms, and its marks are the means around their 10% and 90% points. Its count includes its share of the bonds, so a formally empty shell has one too.", "Energies are from the Fermi level, and states are counted down to −12 eV. A shell may have gaps between its marks, so its centre is a mean and needn't be a level. Weight in a distant band can pull a mark far out, and the centre too.", "Densities of states are of both spins, and are converged to about 5%, except beside narrow peaks and in dips. Those at the Fermi level are averaged over about 0.1 eV, so beside a steep edge they take in its tail.", "The rest of the states lies in shells that aren't named, such as most elements' outer s, or in no orbital, as between the atoms. Most metals' empty p shells aren't projected on, so their neighbours' counts and shares take in part of that weight.", "These states are calculated without spin–orbit coupling, which would split Ir 5d.", "The remaining notes are on the crystal's structure and ground state.", "r²SCAN can give a metal moments that are too large, or that the real one lacks, and can choose the wrong order."], "values": {"filled_shells": {"Mn 3d": {"electrons_per_atom": 5.6, "centre_eV": -2.87, "lower_mark_eV": -5.5, "upper_mark_eV": -0.8}, "Ru 4d": {"electrons_per_atom": 7.2, "centre_eV": -3.52, "lower_mark_eV": -6.7, "upper_mark_eV": -0.8}, "Ir 5d": {"electrons_per_atom": 7.9, "centre_eV": -3.62, "lower_mark_eV": -6.4, "upper_mark_eV": -0.8}}, "states_at_the_fermi_level_per_eV_per_atom": 0.8, "mean_states_per_eV_per_atom_in_ranges_from_the_fermi_level": {"−1.5 to 0 eV": 1.05, "−0.3 to 0 eV": 0.9, "0 to 0.3 eV": 0.77, "0 to 1.5 eV": 0.81}, "shares_at_the_fermi_level_percent": {"Ir 5d": 74, "Mn 3d": 12, "Ru 4d": 6, "the rest": 8}, "states_at_the_fermi_level_per_eV_per_atom_of_its_element": {"Mn 3d": 0.51, "Ru 4d": 0.78, "Ir 5d": 0.79}}, "structure": {"cell": {"a": 3.817, "c": 15.336}, "sites": [["Mn", "1a", 0, 0, 0], ["Mn", "2g", 0, 0, 0.2487], ["Ru", "1b", 0, 0, 0.5], ["Ir", "1c", 0.5, 0.5, 0], ["Ir", "1d", 0.5, 0.5, 0.5], ["Ir", "2h", 0.5, 0.5, 0.2501], ["Ir", "4i", 0, 0.5, 0.125], ["Ir", "4i", 0, 0.5, 0.3763]], "relaxed_in": "r²SCAN", "starting_structure": "a calculated one from the Alexandria database"}, "ground_state": {"method": "r²SCAN", "program": "our DFT code", "energy_above_hull_meV_per_atom": 10, "magnetic_order": "antiferromagnetic"}, "notes_on_the_results": {"notes": ["Within 1.5 eV of the Fermi level the density of states, per eV and atom and averaged over about 0.1 eV, is highest (1.29) at the lower end of that range. Within 1.5 eV of the Fermi level it is lowest (0.73) at +1.10 eV."]}, "run_times": {"this_property": ["Our DFT code, r²SCAN single point with density of states (32 atoms, 243 k-points, 867-point k-mesh for the density of states, spin-polarised): 3.9 min on 16 vCPUs (AMD EPYC)."]}}